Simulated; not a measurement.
{"formula": "Hf2GaSb3", "space_group": "P-4m2", "property": "surface energy and work function", "of": {"face": "(0 0 1)", "termination": "Sb, with Hf at 1.08 Å beneath it as cut"}, "method": {"name": "r²SCAN on a slab", "program": "dft", "known_error": "In our r²SCAN tests, work functions were 0.2 eV too low on average and up to 0.7 (37 faces of 16 crystals), and five elements' mean surface energies within 21% of measurement; compounds' are untested."}, "notes": ["The surface stress is rough: in our test on one face of a metal, it went from 0.8 to 1.9 N/m with the mesh and the thickness.", "The cut breaks 13.1 Hf–Sb (3.08 Å) bonds per nm², for the two new faces together.", "The slab is bare and stoichiometric. A learned potential (PET-OMat) chose its cut and starting positions, from which r²SCAN relaxed it. A reconstruction may have been missed, and no other thickness was tried.", "The values leave out spin–orbit coupling."], "values": {"surface_energy_J_per_m2": 0.83, "work_function_eV": 4.8, "tensile_surface_stress_averaged_over_directions_N_per_m": 0.1, "outer_atoms_move_out_from_slab_middle_A": {"Sb": -0.12}}, "structure": {"cell": {"a": 3.908, "c": 8.686}, "sites": [["Hf", "2g", 0, 0.5, 0.2605], ["Ga", "1a", 0, 0, 0], ["Sb", "1b", 0.5, 0.5, 0], ["Sb", "2g", 0, 0.5, 0.6151]], "relaxed_in": "r²SCAN", "starting_structure": "a calculated one from the Materials Project", "slab": {"atoms": 12, "thickness_A": 17.4, "surface_cell": {"a": 3.91, "b": 3.91, "gamma": 90.0}}}, "ground_state": {"method": "r²SCAN", "program": "dft", "energy_above_hull_meV_per_atom": 0, "magnetic_order": "none"}, "run_times": {"this_property": ["The learned potential PET-OMat, first guess at the structure, which DFT may not use (6 atoms): 6 s on 4 vCPUs (AMD EPYC).", "The learned potential PET-OMat, screening and relaxations of candidate slabs, 3 runs (at most 112 atoms): from 33 s (1 face) to 2.1 min (12 faces) on 16 vCPUs, summing to 3.2 min.", "r²SCAN relaxation in a fixed cell, 6 runs (cell with vacuum): from 18 s (12 atoms, 100 k-points, 5 steps) to 3.1 min (48 atoms, 25 k-points, 7 steps) on 16 vCPUs (AMD EPYC), summing to 11 min.", "r²SCAN single point, 4 runs: from 26 s (6 atoms, 1,568 k-points) to 84 s (6 atoms, 1,596 k-points) on 4 vCPUs (AMD EPYC), summing to 3.8 min.", "r²SCAN single point, 8 runs: from 29 s (12 atoms, 833 k-points) to 2.6 min (48 atoms, 56 k-points, cell with vacuum) on 16 vCPUs (AMD EPYC), summing to 11 min.", "Together these used 6.8 vCPU-hours.", "These runs were for 6 cuts of its faces together."]}}